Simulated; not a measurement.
{"formula": "BaFe2(SeO3)4", "space_group": "P2/c", "property": "lattice thermal conductivity", "of": {"temperature_K": 300}, "method": {"name": "the phonons' Boltzmann equation with three-phonon, four-phonon and isotope scattering but none by spins, and wave-like tunnelling between branches, on forces from r²SCAN+U", "program": "The DFT code, phono3py 4.13 and FourPhonon 1.3, with our own scripts for the force constants", "known_error": "In our test of r²SCAN near 300 K on 44 crystals that are bonded in three dimensions, it lay typically 13% above single crystals' measured values and 50% above polycrystals', and one in ten was off by a factor of 2. None of those was a metal or a magnet, or held hydrogen."}, "notes": ["The conductivity is a mean over directions, for the perfect lattice as it is at 0 K, whether or not that survives to this temperature.", "The force constants were fitted to the forces in 36 randomly displaced supercells, with Born charges found by perturbation theory with PBEsol+U, on the crystal as relaxed in that, with a U of 3.5 eV on Fe.", "The forces are those of the antiferromagnetic state that was calculated, at 0 K. Heat that the spins carry is left out, and so is their scattering of phonons. That scattering would lower the lattice's part, above all where the spins are disordered. In our test at 300 K, MnF₂, MnO and MnTe, and NiO and Fe₂O₃ with a U, came out at 0.7 to 1.4 times their measured conductivities, but Cr₂O₃ at 3.4 times.", "The strongest bonds set the cubic forces' share, which says little of a loosely held atom.", "The carriers' medians are weighted by the heat that each mode carries, and that of the free path needn't be the product of the other two. These medians follow whichever modes still carry the heat, so more scattering can raise them.", "Branches are counted from the lowest at each wavevector.", "The phonons' mesh has 135 wavevectors, and a listed mode's share of the heat is that of all its equivalent wavevectors together. The modes nearest Γ also stand for the longer waves that the mesh misses, so their shares, and those of the lowest frequencies, depend on the mesh. The four-phonon rates are sampled at random, so the lifetime and share of a mode that is scattered mostly that way can be far off.", "Tunnelling between branches is in the conductivity, and is left out of the shares of the heat and of the medians.", "An element's sites are numbered in the order in which the structure lists them.", "The heat capacity and the diffusivity too are the vibrations' alone.", "Wavevectors q are in the reciprocal axes of the conventional cell.", "The remaining notes are on the crystal's structure and ground state.", "In our tests on oxides, the gap in r²SCAN with a U missed measured ones by 0.5 eV on average, and was about as often too wide as too narrow.", "r²SCAN+U can choose the wrong magnetic order, or give one to a crystal that really has none."], "structure": {"cell": {"a": 10.147, "b": 5.262, "c": 13.892, "beta": 130.37}, "sites": [["Ba", "2e", 0, 0.4333, 0.25], ["Fe", "2a", 0, 0, 0], ["Fe", "2b", 0.5, 0.5, 0], ["Se", "4g", 0.2529, 0.4946, 0.095], ["Se", "4g", 0.342, 0.0075, 0.8179], ["O", "4g", 0.0907, 0.3124, 0.9689], ["O", "4g", 0.1382, 0.0784, 0.1852], ["O", "4g", 0.1857, 0.2112, 0.5281], ["O", "4g", 0.2962, 0.2881, 0.852], ["O", "4g", 0.3501, 0.1938, 0.4178], ["O", "4g", 0.4214, 0.4481, 0.099]], "relaxed_in": "r²SCAN+U (U = 2.5 eV on Fe)", "starting_structure": "a measured one from the Crystallography Open Database"}, "values": {"conductivity_W_per_m_K": 1.4, "conductivity_by_axis_W_per_m_K": {"a": 1.3, "b": 1.6, "c": 1.2}, "principal_conductivities_W_per_m_K": [1.2, 1.4, 1.6], "isotopically_pure_conductivity_W_per_m_K": 1.4, "conductivity_in_100_nm_grains_W_per_m_K": 1.2, "conductivity_by_axis_within_one_100_nm_grain_W_per_m_K": {"a": 1.1, "b": 1.5, "c": 1.0}, "frequency_below_which_heat_is_carried_in_100_nm_grains_cm-1": {"50%": 54, "90%": 246}, "percent_of_heat_by_the_lowest_three_branches_in_100_nm_grains": 42, "lattice_thermal_diffusivity_mm2_per_s": 0.65, "isochoric_heat_capacity_MJ_per_m3_K": 2.14, "heat_carriers": {"median_free_path_nm": 11, "median_speed_km_per_s": 2.0, "median_lifetime_ps": 5.2, "percent_of_heat_capacity_that_carries_half_the_heat": 0.76}, "frequency_below_which_heat_is_carried_cm-1": {"50%": 46, "90%": 216}, "percent_of_heat_by_frequency_cm-1": {"0 to 50": 55, "50 to 100": 22, "100 to 150": 7, "150 to 200": 4, "200 to 250": 3, "250 to 300": 3, "300 to 350": 2, "over 350": 3}, "percent_of_heat_by_branch": {"1": 15, "2": 19, "3": 15, "4": 5, "5": 6, "6": 3, "7 to 114": 37}, "modes_that_carry_the_most_heat": [{"branch": 3, "at": "q = (1/5, 0, −1/3)", "equivalent_wavevectors": 2, "frequency_cm-1": 31, "speed_km_per_s": 3.7, "lifetime_ps": 25, "percent_of_heat": 7.0}, {"branch": 1, "at": "q = (1/5, 0, 0)", "equivalent_wavevectors": 2, "frequency_cm-1": 22, "speed_km_per_s": 2.5, "lifetime_ps": 27, "percent_of_heat": 3.8}, {"branch": 3, "at": "q = (1/5, 0, 0)", "equivalent_wavevectors": 2, "frequency_cm-1": 35, "speed_km_per_s": 3.4, "lifetime_ps": 13, "percent_of_heat": 3.3}, {"branch": 2, "at": "q = (1/5, 0, −1/3)", "equivalent_wavevectors": 2, "frequency_cm-1": 21, "speed_km_per_s": 2.5, "lifetime_ps": 24, "percent_of_heat": 3.0}, {"branch": 5, "at": "q = (0, 0, 1/3)", "equivalent_wavevectors": 2, "frequency_cm-1": 45, "speed_km_per_s": 3.7, "lifetime_ps": 10, "percent_of_heat": 3.0}, {"branch": 2, "at": "q = (1/5, 0, 0)", "equivalent_wavevectors": 2, "frequency_cm-1": 22, "speed_km_per_s": 2.5, "lifetime_ps": 20, "percent_of_heat": 2.8}, {"branch": 2, "at": "q = (1/5, 1/9, −1/3)", "equivalent_wavevectors": 4, "frequency_cm-1": 28, "speed_km_per_s": 2.5, "lifetime_ps": 12, "percent_of_heat": 2.7}, {"branch": 2, "at": "q = (1/5, 1/9, 0)", "equivalent_wavevectors": 4, "frequency_cm-1": 29, "speed_km_per_s": 2.4, "lifetime_ps": 11, "percent_of_heat": 2.3}], "heat_capacity_weighted_anharmonic_linewidth_percent_of_frequency": 3.1, "cubic_forces_at_classical_thermal_displacements_percent_of_harmonic": 16, "four_phonon_percent_of_heat_carrying_phonons_scattering": 25, "tunnelling_percent_of_conductivity": 29}, "ground_state": {"method": "r²SCAN+U", "program": "dft", "energy_above_hull_meV_per_atom": 0, "magnetic_order": "antiferromagnetic"}, "notes_on_the_results": {"notes": ["The direction of the lowest principal value lies 7° from c.", "The conductivity would be 32% higher without four-phonon scattering, and unchanged in the relaxation-time approximation.", "Our own correction for the longest sound waves, which phono3py's mesh samples poorly, gives 13% of the conductivity.", "The grains' walls are taken to scatter every phonon. The conductivity in grains includes 0.40 W/(m K) of tunnelling, which was calculated again with the walls' scattering added to the modes' widths. The values by axis within one grain include tunnelling.", "Tunnelling isn't calculated again for the mean values without four-phonon scattering and with one isotope of each element, but is held at 0.40 W/(m K).", "By the fitted force constants, the lowest optical mode at Γ is 44 cm⁻¹, with 50% of its kinetic energy on Se (28% on Se1 and 23% on Se2), 25% on O and 19% on Fe; and the lowest mode of the waves that double the cell, at q = (1/2, 0, 0), is 31 cm⁻¹, with 42% of its kinetic energy on Ba, 32% on Se (24% on Se2) and 23% on O. Under 40 cm⁻¹ the fit can be off by tens of cm⁻¹, and can hide a weak instability. A mode can be low because its atoms are heavy, so these shares needn't show which atom is held most loosely.", "A separate calculation of its harmonic spectrum, by frozen waves, found no imaginary mode at its own wavevectors."]}, "run_times": {"this_property": ["Drawing of randomly displaced supercells: 8 s on 4 vCPUs (Intel Xeon).", "r²SCAN+U single point, 40 runs (spin-polarised): from 26 s (228 atoms, 1 k-point) to 8.1 min (380 atoms, 2 k-points) on 16 vCPUs, summing to 2.5 h.", "PBEsol+U single point, 2 runs (76 atoms, spin-polarised): 27 s (16 k-points) and 52 s (45 k-points) on 16 vCPUs (AMD EPYC).", "PBEsol+U relaxation (76 atoms, 16 k-points, spin-polarised, 7 steps): 69 s on 16 vCPUs (AMD EPYC).", "PBEsol+U single point with band energies, 3 runs (76 atoms, 45 k-points, spin-polarised): from 88 s (bands at 10 k-points) to 3.9 min (bands at 50 k-points) on 16 vCPUs (AMD EPYC), summing to 8.1 min.", "PBEsol+U DFPT permittivity and Born charges with their ground state (76 atoms, 18 k-points, further k-points of its own for the field's response, spin-polarised): 2.8 min on 16 vCPUs (AMD EPYC).", "phono3py and FourPhonon, phonon Boltzmann transport with three-phonon scattering and randomly sampled four-phonon processes, after a fit of force constants to given forces (38 atoms, 135 three-phonon q-points): 14 min on 16 vCPUs (AMD EPYC).", "Together these used 48 vCPU-hours."]}}